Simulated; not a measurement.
{"formula": "Na3Cd2PtO6", "space_group": "C2/m", "property": "band gap", "method": {"name": "HSE06, without phonons or spin–orbit coupling", "program": "dft", "known_error": "In our tests HSE06 and r²SCAN disagreed on which magnets are half-metals, as on Co₂MnSi and Co₂FeSi, and we have no test of one spin's gap against measurement."}, "notes": ["HSE06 exaggerates a metal's splitting of the spins, and can make a half-metal of one that really has no such gap, or no moments.", "The calculation keeps the crystal's symmetry, so it could miss a gap that needs orbitals or charges to order, or atoms to pair.", "Spin–orbit coupling, which is left out, can open a gap in a partly filled 4d or 5d shell.", "The remaining notes are on the crystal's structure and ground state.", "Without a U, r²SCAN can turn an insulating oxide or halide with moments into a metal.", "r²SCAN can give a metal moments that are too large, or that the real one lacks, and can choose the wrong order."], "caution": "The crystal's structure or ground state is in some doubt; see the notes after the results.", "structure": {"cell": {"a": 5.688, "b": 9.822, "c": 5.637, "beta": 110.27}, "sites": [["Na", "2a", 0, 0, 0], ["Na", "4g", 0, 0.333, 0], ["Cd", "4h", 0, 0.1676, 0.5], ["Pt", "2d", 0, 0.5, 0.5], ["O", "4i", 0.2783, 0, 0.7083], ["O", "8j", 0.2189, 0.3528, 0.7175]], "relaxed_in": "r²SCAN", "starting_structure": "a calculated one from the Alexandria database"}, "values": {"band_gap_eV": 0.0, "gap_of_one_spin_eV": 3.77, "sizes_of_the_largest_moments_within_atomic_spheres_μB": {"Pt": 0.38, "O": 0.13}}, "ground_state": {"method": "r²SCAN", "program": "dft", "energy_above_hull_meV_per_atom": 0, "band_gap_eV": 0.0, "band_gap_with_spin_orbit_eV": 0.0, "magnetic_order": "ferromagnetic", "kind_of_order_is_decided_in_this_method": false}, "notes_on_the_results": {"notes": ["The bands touch, cross or nearly do, so any gap is under 0.05 eV.", "The band edges aren't followed once the gap has closed, so how far the bands overlap or have crossed is unknown.", "It is a half-metal in HSE06: the majority spin has a gap of 3.77 eV, with the Fermi level about 0.3 eV above the gap's lower edge.", "In r²SCAN it is a half-metal too.", "The remaining notes are on the crystal's structure and ground state.", "The magnetic order is undecided, since the lowest states are too close to rank with confidence.", "The ground state's Fermi level lies about 0.4 eV below a gap of about 2.1 eV, with 1 hole between them for every 12 atoms.", "Spin–orbit coupling takes the ground state's density of states at the Fermi level from 0.38 to 0.49 per eV per atom."]}, "run_times": {"this_property": ["HSE06 single point with band energies (12 atoms, 5×5×5 k-mesh, bands at 15 k-points, spin-polarised): 2.4 min on 16 vCPUs (AMD EPYC).", "PBEsol+U single point (12 atoms, 3×3×3 k-mesh, spin-polarised): 7 s on 4 vCPUs (Intel Xeon).", "HSE06 single point (12 atoms, 5×5×5 k-mesh, spin-polarised): 73 s on 16 vCPUs (AMD EPYC).", "Together these used 58 vCPU-minutes."]}}